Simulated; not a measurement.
{"formula": "Sr8ZnAl2", "space_group": "C2/m", "property": "relaxed structure and formation energy", "method": {"name": "r²SCAN", "program": "dft", "known_error": "On alloys and other crystals with few anions or none in our tests, it missed measured formation enthalpies by 0.05 eV per atom and volumes by 1.5% on average. Its competing phases and elements may have used any of our builds. Put on one zero, their energies agreed within 0.13 meV per atom in nine of ten, but about one magnetic run in fifty ended in another state."}, "notes": ["A learned potential took the relaxation's first steps, and DFT finished it. No distortion of lower symmetry was looked for, except any that an order of spins or orbitals brings, so the crystal may be unstable against one.", "The hull is built from a list of measured and predicted phases of these elements, in the same method. Most of those were relaxed by a learned potential and then loosely by DFT, which in a few left the potential's cell as it was.", "The states at the Fermi level are averaged over about 0.1 eV.", "A label such as Sr1 counts that element's sites, in the structure's order.", "The formation energy is relative to fcc Sr (ferromagnetic in r²SCAN, unlike the real metal; the moments lower that metal by about 8 meV per Sr atom), hcp Zn and fcc Al.", "Our list of phases has no other structure of this formula, so none was compared.", "r²SCAN can give a metal moments that are too large, or that the real one lacks, and can choose the wrong order."], "caution": "Some of these results are doubtful; see the notes after them.", "structure": {"cell": {"a": 20.416, "b": 5.697, "c": 7.969, "beta": 108.66}, "sites": [["Sr", "4i", 0.0974, 0, 0.4419], ["Sr", "4i", 0.1654, 0, 0.9587], ["Sr", "4i", 0.2939, 0, 0.6915], ["Sr", "4i", 0.4698, 0, 0.2088], ["Zn", "2a", 0, 0, 0], ["Al", "4i", 0.3176, 0, 0.2969]], "relaxed_in": "r²SCAN", "before_relaxation": {"source": "a calculated one from the Alexandria database", "space_group": "C2/m", "cell": {"a": 20.421, "b": 5.682, "c": 7.997, "beta": 108.4}, "sites": [["Sr", "4i", 0.0974, 0, 0.4473], ["Sr", "4i", 0.1668, 0, 0.9601], ["Sr", "4i", 0.2947, 0, 0.6898], ["Sr", "4i", 0.469, 0, 0.21], ["Zn", "2a", 0, 0, 0], ["Al", "4i", 0.317, 0, 0.2955]]}}, "values": {"formation_energy_eV_per_atom": -0.096, "energy_above_hull_meV_per_atom": 35, "cohesive_energy_eV_per_atom": 2.19, "band_gap_eV": 0.0, "states_at_fermi_level_per_eV_per_atom": 0.52, "unenhanced_sommerfeld_coefficient_mJ_per_K2_per_mol_of_atoms": 1.22, "density_g_per_cm3": 3.1, "volume_Å3_per_atom": 39.91, "magnetic_order": "antiferromagnetic", "kind_of_order_is_decided_in_this_method": false, "net_moment_μB_per_formula_unit": 0.0, "dimensions_of_bonding": 3, "is_polar": false, "nearest_neighbours_Å": {"Sr–Al": 3.33, "Sr–Zn": 3.45}, "neighbours": {"Sr1": "1 Zn at 3.45 Å, 2 Al at 3.63 Å and 10 Sr at 3.87 to 4.49 Å", "Sr2": "3 Al (1 at 3.40 and 2 at 3.58 Å), 1 Zn at 3.50 Å and 6 Sr at 3.87 to 3.90 Å", "Sr3": "3 Al (1 at 3.33 and 2 at 3.67 Å) and 8 Sr at 3.87 to 4.14 Å", "Sr4": "1 Al at 3.40 Å, 2 Zn at 3.45 Å and 10 Sr (5 at 3.89 to 3.91 and 5 at 4.40 to 4.63 Å)", "Zn": "8 Sr (6 at 3.45 and 2 at 3.50 Å) [cube]", "Al": "9 Sr at 3.33 to 3.67 Å"}, "lowest_mixture_of_other_formulas": [{"formula": "Sr", "share_of_atoms": 0.429}, {"formula": "Sr8Al7", "space_group": "P2_13", "share_of_atoms": 0.39, "formation_energy_eV_per_atom": -0.244, "structure_is_from": "the Materials Project"}, {"formula": "SrZn", "space_group": "Pnma", "share_of_atoms": 0.182, "formation_energy_eV_per_atom": -0.201, "structure_is_from": "the Materials Project"}], "energy_above_that_mixture_meV_per_atom": 35}, "notes_on_the_results": {"notes": ["The magnetic order is undecided, since the lowest states are too close to rank with confidence."]}, "run_times": {"relaxation_and_ground_state": ["The learned potential PET-MAD, first guess at the structure, which DFT may not use (11 atoms): 15 s on 4 vCPUs (AMD EPYC).", "r²SCAN single point, 2 runs (11 atoms): 12 s (72 k-points, light settings) and 26 s (24 k-points, spin-polarised) on 4 vCPUs (AMD EPYC).", "r²SCAN single point, 7 runs (spin-polarised, light settings): from 11 s (11 atoms, 72 k-points) to 41 s (22 atoms, 36 k-points) on 16 vCPUs (AMD EPYC), summing to 3.0 min.", "r²SCAN relaxation, 3 runs (spin-polarised): from 39 s (11 atoms, 200 k-points, 2 steps) to 71 s (22 atoms, 100 k-points, 4 steps) on 16 vCPUs (AMD EPYC), summing to 2.7 min.", "r²SCAN single point with band energies (22 atoms, 100 k-points, bands at 99 k-points, spin-polarised): 2.0 min on 16 vCPUs (AMD EPYC).", "Together these used 2.1 vCPU-hours."]}}